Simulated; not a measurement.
{"formula": "Ba3Sc2Ge4O14", "space_group": "C2", "property": "piezoelectric response", "method": {"name": "r²SCAN, from the Berry phases and stresses of strained cells, the Born charges and the vibrations at Γ, at 0 K", "program": "dft", "known_error": "In our tests of r²SCAN on three crystals like wurtzite, d₃₃ was 2 to 20% from the measured one, and a soft crystal's coefficients, or those whose electrons' and atoms' parts largely cancel, can be much further off."}, "notes": ["The coefficients are the independent ones of one domain, in Voigt's notation, with x along a and y in the plane of a and b. e is for a held strain, and d for a free crystal. Both change sign in the inverted crystal.", "The remaining notes are on the crystal's structure and ground state.", "The gap in r²SCAN is typically 20 to 30% too narrow, by our tests."], "structure": {"cell": {"a": 15.1, "b": 8.331, "c": 5.438, "beta": 91.66}, "sites": [["Ba", "2a", 0, 0, 0], ["Ba", "4c", 0.209, 0.6665, 0.9862], ["Sc", "2a", 0, 0.4537, 0], ["Sc", "2b", 0, 0.6641, 0.5], ["Ge", "4c", 0.1258, 0.3338, 0.4705], ["Ge", "4c", 0.1683, 0.9588, 0.5112], ["O", "4c", 0.0612, 0.2683, 0.224], ["O", "4c", 0.0673, 0.6162, 0.199], ["O", "4c", 0.0881, 0.8417, 0.6478], ["O", "4c", 0.0917, 0.4733, 0.687], ["O", "4c", 0.1575, 0.156, 0.6421], ["O", "4c", 0.1746, 0.9543, 0.1981], ["O", "4c", 0.2288, 0.3985, 0.3406]], "relaxed_in": "r²SCAN", "starting_structure": "a guess, made by putting other elements into another crystal's structure, and relaxing or resizing it with learned potentials"}, "values": {"largest_longitudinal_e_C_per_m2": 0.45, "largest_longitudinal_d_pC_per_N": 6.3, "largest_shear_d_pC_per_N": 11.0, "size_of_hydrostatic_d_pC_per_N": 0.7, "largest_longitudinal_g_mV_m_per_N": 59.1, "largest_thickness_coupling_k2_percent": 1.3, "largest_shear_thickness_coupling_k2_percent": 4.5, "largest_clamped_film_e31f_C_per_m2": 0.68, "largest_harvesting_figure_GPa": 4.5, "e_C_per_m2": {"e14": 0.14, "e16": -0.31, "e21": -0.43, "e22": 0.45, "e23": -0.22, "e25": 0.06, "e34": 0.08, "e36": 0.17}, "d_pC_per_N": {"d14": 2.8, "d16": -6.8, "d21": -5.2, "d22": 6.3, "d23": -1.9, "d25": 2.7, "d34": 2.1, "d36": 4.0}, "elastic_constants_GPa": {"C11": 146, "C12": 70.8, "C13": 64.4, "C22": 155, "C23": 65.8, "C33": 157, "C44": 44.7, "C55": 50.6, "C66": 44.3, "C15": -1.4, "C25": -14.3, "C35": -3.4, "C46": -2.9}}, "ground_state": {"method": "r²SCAN", "program": "dft", "energy_above_hull_meV_per_atom": 1, "magnetic_order": "none"}, "notes_on_the_results": {"notes": ["The longitudinal e is largest in size along b, at +0.45 C/m². Of that, −0.17 comes from the electrons with the atoms held, and +0.62 from the atoms' shifts.", "A plate's most nearly longitudinal thickness vibration has a coupling k² of up to 1.3%, with the plate's normal along b. Along it, the static permittivity with the cell held is 11.5, and the stiffness against stretching is 155 GPa. A shear thickness vibration's k² is up to 4.5%, with the normal along (x, y, z) = (−0.48, 0.85, 0.20). Its motion is along (x, y, z) = (0.80, 0.54, −0.25), with an e of 0.43 C/m² in size and a stiffness at zero field of 38.9 GPa. The static permittivity along that normal is 11.4.", "In a film that its substrate holds in the plane, the transverse coefficient e₃₁,f, which is the charge on its faces for a stretch in the plane, is up to 0.68 C/m² in size, with the film's normal along b. With that normal, e₃₁,f is −0.68 C/m² for a stretch along (x, y, z) = (0.93, 0.00, −0.36), against −0.37 for one across that. Of the −0.68, +0.19 comes from the electrons with the atoms held, and −0.87 from the atoms' shifts. The harvesting figure e₃₁,f²/ε is up to 4.5 GPa, with the normal along b, where the film's relative permittivity is 11.6.", "In size, the largest longitudinal d is 6.3 pC/N, along b. The largest voltage coefficient g of a plate with electrodes on its faces, which is d over the free crystal's permittivity, both along its normal, is 59.1 mV m/N, along b. The largest shear coefficient of any cut is 11.0 pC/N in size, with the field along (x, y, z) = (−0.48, 0.86, 0.20), and the shear in a plane that contains the field. The hydrostatic coefficient, which is the polarisation that an equal pressure on all sides gives, is 0.7 pC/N in size. For a field along the polar axis, in whichever sense gives the larger result, the least of the three principal strain coefficients is −5.7 pC/N."]}, "run_times": {"this_property": ["r²SCAN DFPT Γ-point phonons, permittivity and Born charges with their ground state (23 atoms, 30 k-points, further k-points of its own for the field's response): 1.7 min on 16 vCPUs (Intel Xeon).", "r²SCAN single point with Berry-phase polarisation, 5 runs (23 atoms, 45 k-points): 45 to 46 s each on 4 vCPUs (Intel Xeon), summing to 3.8 min.", "r²SCAN single point with Berry-phase polarisation, 4 runs (23 atoms, 45 k-points): 8 to 23 s each on 16 vCPUs, summing to 64 s.", "Together these used 59 vCPU-minutes."]}}